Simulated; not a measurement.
{"formula": "C14H14CdN2O5", "space_group": "P-1", "property": "electric field gradients and quadrupole couplings", "method": {"name": "r²SCAN+rVV10", "program": "dft", "known_error": "In our tests on 74 crystals, 83 quadrupole couplings of various elements lay typically 10% from the measured ones, and within 25% four times in five, though small ones can be far off."}, "notes": ["The gradients are for atoms at rest. Vzz is the tensor's principal value of largest size. A coupling is the size of eQVzz/h, for the isotope's tabulated quadrupole moment Q (Stone, IAEA, INDC(NDS)-0833, 2021). A site's number counts its element's sites in the structure's order.", "Our tests had no ²H, and no ¹⁴N in a molecule. Where water or a CH₃, NH₃ or NH₄ group turns, a measured coupling is an average, and can be far smaller.", "The remaining notes are on the crystal's structure and ground state.", "The gap in r²SCAN+rVV10 is typically 20 to 30% too narrow, by our tests."], "caution": "Some of these results are doubtful; see the notes after them.", "structure": {"cell": {"a": 7.168, "b": 8.075, "c": 12.643, "alpha": 111.23, "beta": 91.48, "gamma": 96.65}, "sites": [["N", "2i", 0.1544, 0.2989, 0.1402], ["N", "2i", 0.2824, 0.6648, 0.3842], ["H", "2i", 0.0506, 0.1819, 0.2515], ["H", "2i", 0.0969, 0.561, 0.4724], ["H", "2i", 0.1177, 0.2122, 0.5495], ["H", "2i", 0.167, 0.0092, 0.4483], ["H", "2i", 0.218, 0.5787, 0.9511], ["H", "2i", 0.212, 0.0561, 0.5962], ["H", "2i", 0.2663, 0.3936, 0.0212], ["H", "2i", 0.255, 0.0934, 0.801], ["H", "2i", 0.3154, 0.5614, 0.8357], ["H", "2i", 0.2939, 0.8412, 0.9577], ["H", "2i", 0.3608, 0.2026, 0.3558], ["H", "2i", 0.4324, -0.0261, 0.8272], ["H", "2i", 0.4714, 0.2124, 0.8722], ["H", "2i", 0.4878, 0.7732, 0.3075], ["Cd", "2i", 0.0497, 0.5712, 0.2337], ["C", "2i", 0.1209, 0.1598, 0.1735], ["C", "2i", 0.1352, 0.8419, 0.1533], ["C", "2i", 0.1717, 0.9924, 0.1111], ["C", "2i", 0.2167, 0.1134, 0.5302], ["C", "2i", 0.2391, 0.2768, 0.044], ["C", "2i", 0.2372, 0.6287, 0.4761], ["C", "2i", 0.2547, 0.9701, 0.0093], ["C", "2i", 0.2885, 0.1135, 0.9731], ["C", "2i", 0.3005, 0.6214, 0.6694], ["C", "2i", 0.3613, 0.6738, 0.5715], ["C", "2i", 0.368, 0.0964, 0.862], ["C", "2i", 0.4094, 0.2018, 0.5249], ["C", "2i", 0.4556, 0.747, 0.3839], ["C", "2i", 0.4602, 0.2394, 0.4294], ["O", "2i", 0.066, 0.8719, 0.2481], ["O", "2i", 0.1329, 0.5427, 0.6575], ["O", "2i", 0.1757, 0.6883, 0.0932], ["O", "2i", 0.2337, 0.4949, 0.8741], ["O", "2i", 0.4163, 0.6564, 0.7527]], "relaxed_in": "r²SCAN+rVV10", "starting_structure": "a measured one from the Crystallography Open Database"}, "values": {"sites": {"N1": {"Vzz_1e21_V_per_m2": -7.09, "asymmetry": 0.22, "Vzz_axis": "at 59° to its shortest bond (to C)", "isotope": "14N", "quadrupole_coupling_size_MHz": 3.5, "highest_NQR_line_MHz": 2.82}, "N2": {"Vzz_1e21_V_per_m2": -7.02, "asymmetry": 0.24, "Vzz_axis": "at 58° to its shortest bond (to C)", "isotope": "14N", "quadrupole_coupling_size_MHz": 3.47, "highest_NQR_line_MHz": 2.81}, "H1": {"Vzz_1e21_V_per_m2": 2.78, "asymmetry": 0.05, "isotope": "2H", "quadrupole_coupling_size_MHz": 0.192, "highest_NQR_line_MHz": 0.146}, "H2": {"Vzz_1e21_V_per_m2": 2.81, "asymmetry": 0.05, "isotope": "2H", "quadrupole_coupling_size_MHz": 0.194, "highest_NQR_line_MHz": 0.148}, "H3": {"Vzz_1e21_V_per_m2": 2.77, "asymmetry": 0.02, "isotope": "2H", "quadrupole_coupling_size_MHz": 0.191, "highest_NQR_line_MHz": 0.145}, "H4": {"Vzz_1e21_V_per_m2": 2.73, "asymmetry": 0.04, "isotope": "2H", "quadrupole_coupling_size_MHz": 0.189, "highest_NQR_line_MHz": 0.144}, "H5": {"Vzz_1e21_V_per_m2": 3.33, "asymmetry": 0.1, "isotope": "2H", "quadrupole_coupling_size_MHz": 0.23, "highest_NQR_line_MHz": 0.179}, "H6": {"Vzz_1e21_V_per_m2": 2.8, "asymmetry": 0.04, "isotope": "2H", "quadrupole_coupling_size_MHz": 0.194, "highest_NQR_line_MHz": 0.147}, "H7": {"Vzz_1e21_V_per_m2": 2.81, "asymmetry": 0.07, "isotope": "2H", "quadrupole_coupling_size_MHz": 0.194, "highest_NQR_line_MHz": 0.149}, "H8": {"Vzz_1e21_V_per_m2": 2.7, "asymmetry": 0.04, "isotope": "2H", "quadrupole_coupling_size_MHz": 0.187, "highest_NQR_line_MHz": 0.142}, "H9": {"Vzz_1e21_V_per_m2": 2.69, "asymmetry": 0.14, "isotope": "2H", "quadrupole_coupling_size_MHz": 0.186, "highest_NQR_line_MHz": 0.146}, "H10": {"Vzz_1e21_V_per_m2": 2.86, "asymmetry": 0.03, "isotope": "2H", "quadrupole_coupling_size_MHz": 0.197, "highest_NQR_line_MHz": 0.15}, "H11": {"Vzz_1e21_V_per_m2": 2.82, "asymmetry": 0.02, "isotope": "2H", "quadrupole_coupling_size_MHz": 0.195, "highest_NQR_line_MHz": 0.147}, "H12": {"Vzz_1e21_V_per_m2": 2.72, "asymmetry": 0.04, "isotope": "2H", "quadrupole_coupling_size_MHz": 0.188, "highest_NQR_line_MHz": 0.143}, "H13": {"Vzz_1e21_V_per_m2": 2.77, "asymmetry": 0.06, "isotope": "2H", "quadrupole_coupling_size_MHz": 0.191, "highest_NQR_line_MHz": 0.146}, "H14": {"Vzz_1e21_V_per_m2": 2.8, "asymmetry": 0.09, "isotope": "2H", "quadrupole_coupling_size_MHz": 0.193, "highest_NQR_line_MHz": 0.149}, "Cd": {"Vzz_1e21_V_per_m2": 6.38, "asymmetry": 0.18}, "C1": {"Vzz_1e21_V_per_m2": 3.05, "asymmetry": 0.73}, "C2": {"Vzz_1e21_V_per_m2": 3.63, "asymmetry": 0.27}, "C3": {"Vzz_1e21_V_per_m2": 2.35, "asymmetry": 0.48}, "C4": {"Vzz_1e21_V_per_m2": 0.99, "asymmetry": 0.47}, "C5": {"Vzz_1e21_V_per_m2": 3.2, "asymmetry": 0.79}, "C6": {"Vzz_1e21_V_per_m2": 3.33, "asymmetry": 0.82}, "C7": {"Vzz_1e21_V_per_m2": 3.78, "asymmetry": 0.06}, "C8": {"Vzz_1e21_V_per_m2": 3.24, "asymmetry": 0.15}, "C9": {"Vzz_1e21_V_per_m2": 3.55, "asymmetry": 0.27}, "C10": {"Vzz_1e21_V_per_m2": 2.72, "asymmetry": 0.32}, "C11": {"Vzz_1e21_V_per_m2": 1.13, "asymmetry": 0.41}, "C12": {"Vzz_1e21_V_per_m2": 3.17, "asymmetry": 0.12}, "C13": {"Vzz_1e21_V_per_m2": 2.75, "asymmetry": 0.74}, "C14": {"Vzz_1e21_V_per_m2": 3.83, "asymmetry": 0.04}, "O1": {"Vzz_1e21_V_per_m2": -11.0, "asymmetry": 0.65, "isotope": "17O", "quadrupole_coupling_size_MHz": 6.82, "highest_NQR_line_MHz": 1.91}, "O2": {"Vzz_1e21_V_per_m2": -12.3, "asymmetry": 0.8, "isotope": "17O", "quadrupole_coupling_size_MHz": 7.59, "highest_NQR_line_MHz": 2.07}, "O3": {"Vzz_1e21_V_per_m2": -10.5, "asymmetry": 0.88, "isotope": "17O", "quadrupole_coupling_size_MHz": 6.49, "highest_NQR_line_MHz": 1.75}, "O4": {"Vzz_1e21_V_per_m2": -11.1, "asymmetry": 0.9, "isotope": "17O", "quadrupole_coupling_size_MHz": 6.89, "highest_NQR_line_MHz": 1.85}, "O5": {"Vzz_1e21_V_per_m2": -12.5, "asymmetry": 0.45, "isotope": "17O", "quadrupole_coupling_size_MHz": 7.72, "highest_NQR_line_MHz": 2.23}}}, "ground_state": {"method": "r²SCAN+rVV10", "program": "dft", "energy_above_hull_meV_per_atom": 149, "magnetic_order": "none"}, "notes_on_the_results": {"notes": ["By Löwdin's projections, N1's p orbital along the axis of Vzz holds 1.59 electrons, and the two across it 1.19 each on average; N2's p orbital along the axis of Vzz holds 1.59 electrons, and the two across it 1.19 each on average. These counts move charge from anions to cations, so they compare only between sites with like neighbours, and to about 0.03 electron. In our tests such counts followed large changes of a gradient, but not always those of about 10%.", "Where the asymmetry is near 1, Vzz's sign and axis say little.", "The remaining notes are on the crystal's structure and ground state.", "Its volume ends 7% smaller than in the measured structure from which it began. The calculation leaves out thermal and zero-point expansion."]}, "run_times": {"this_property": ["r²SCAN+rVV10 single point with electric field gradients (72 atoms, 72 k-points): 38 s on 16 vCPUs (AMD EPYC).", "r²SCAN+rVV10 single point (72 atoms, 72 k-points): 60 s on 16 vCPUs (AMD EPYC).", "Together these used 26 vCPU-minutes."]}}